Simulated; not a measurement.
{"formula": "La6RhIrIn2", "space_group": "R-3", "property": "orbital make-up of the electronic states", "method": {"name": "r²SCAN, with Löwdin's projections of the states", "program": "our DFT code", "known_error": "In our tests on 61 crystals, our DFT code and VASP agreed within 0.05 eV on a centre and 1 point on a share nine times in ten, but another choice of orbitals often changes a share by 10 to 60% of itself, and typically moves a centre by 0.1 eV, or by 0.3 for an early metal's d and 0.7 for a metal's p."}, "notes": ["Our DFT code projects the states on free atoms' orbitals, made orthogonal by Löwdin's method, and our own script averages over energy, so counts and shares are approximate.", "A shell's centre is the mean energy of the middle 80% of its filled states, over all its element's atoms, and its marks are the means around their 10% and 90% points. Its count includes its share of the bonds, so a formally empty shell has one too.", "Energies are from the Fermi level, and states are counted down to −12 eV, or −17 for La 5d, In 5s and In 5p. A shell may have gaps between its marks, so its centre is a mean and needn't be a level. Weight in a distant band can pull a mark far out, and the centre too.", "Densities of states are of both spins, and are converged to about 5%, except beside narrow peaks and in dips. Those at the Fermi level are averaged over about 0.1 eV, so beside a steep edge they take in its tail.", "The rest of the states lies in shells that aren't named, such as most elements' outer s, or in no orbital, as between the atoms. Most metals' empty p shells aren't projected on, so their neighbours' counts and shares take in part of that weight.", "The d shell of La is wide enough to take in part of the neighbours' states, so its weight in the filled states and at the Fermi level can be too high.", "The f shell of La is empty in the free atom, so its count is mixed in from other states, and its weight in the filled states and at the Fermi level depends much on the projection.", "These states are calculated without spin–orbit coupling, which would split In 5p and Ir 5d."], "structure": {"cell": {"a": 7.944, "c": 18.277}, "sites": [["La", "18f", 0.0003, 0.4191, 0.2502], ["Rh", "3a", 0, 0, 0], ["Ir", "3b", 0, 0, 0.5], ["In", "6c", 0, 0, 0.2498]], "relaxed_in": "r²SCAN", "starting_structure": "a calculated one from the Alexandria database"}, "values": {"filled_shells": {"La 5d": {"electrons_per_atom": 2.0, "centre_eV": -2.0, "lower_mark_eV": -4.2, "upper_mark_eV": -0.3}, "La 4f": {"electrons_per_atom": 0.2, "centre_eV": -1.98, "lower_mark_eV": -3.6, "upper_mark_eV": -0.2}, "Rh 4d": {"electrons_per_atom": 8.3, "centre_eV": -3.21, "lower_mark_eV": -3.8, "upper_mark_eV": -2.4}, "Ir 5d": {"electrons_per_atom": 7.9, "centre_eV": -3.36, "lower_mark_eV": -3.8, "upper_mark_eV": -2.4}, "In 5s": {"electrons_per_atom": 1.3, "centre_eV": -5.07, "lower_mark_eV": -5.4, "upper_mark_eV": -4.2}, "In 5p": {"electrons_per_atom": 2.4, "centre_eV": -0.98, "lower_mark_eV": -1.9, "upper_mark_eV": -0.3}}, "states_at_the_fermi_level_per_eV_per_atom": 0.83, "mean_states_per_eV_per_atom_in_ranges_from_the_fermi_level": {"−1.5 to 0 eV": 0.82, "−0.3 to 0 eV": 0.62, "0 to 0.3 eV": 1.02, "0 to 1.5 eV": 1.22}, "shares_at_the_fermi_level_percent": {"La 5d": 63, "In 5p": 15, "La 4f": 8, "Rh 4d": 2, "Ir 5d": 1, "the rest": 12}, "states_at_the_fermi_level_per_eV_per_atom_of_its_element": {"La 5d": 0.87, "La 4f": 0.11, "Rh 4d": 0.13, "Ir 5d": 0.1, "In 5s": 0.018, "In 5p": 0.61}}, "ground_state": {"method": "r²SCAN", "program": "our DFT code", "energy_above_hull_meV_per_atom": 65, "magnetic_order": "none"}, "notes_on_the_results": {"notes": ["Within 1.5 eV of the Fermi level the density of states, per eV and atom and averaged over about 0.1 eV, is highest (2.02) at the upper end of that range. Within 1.5 eV of the Fermi level it is lowest (0.56) at −0.25 eV."]}, "run_times": {"this_property": ["Our DFT code, r²SCAN single point with density of states (10 atoms, 6×6×6 k-mesh, 10×10×10 k-mesh for the density of states): 34 s on 16 vCPUs (AMD EPYC)."]}}